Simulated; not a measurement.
{"formula": "C24H16Mo3N4O9", "space_group": "C2", "property": "Bader charges", "method": {"name": "r²SCAN+rVV10, with Bader's analysis of the density", "program": "our DFT code", "known_error": "In our tests on over 100 crystals, our DFT code's and VASP's mean charges of an element differed by 0.01 e in the median, and by about 0.3 e at most, in perchlorates, where our DFT code's match a calculation with all the electrons."}, "notes": ["Sites are numbered by element in the order of the structure's list, and are given only where an element's atoms differ by 0.05 e or more.", "A Bader charge is not an oxidation state: in a salt it's usually smaller, and in an alloy it also counts how the atoms share the space.", "Our own script averages the atoms' charges, and gives any maximum of the density on a bond between two like atoms of a non-metal or metalloid to those atoms.", "The remaining notes are on the crystal's structure and ground state.", "The gap in r²SCAN+rVV10 is typically 20 to 30% too narrow, by our tests."], "structure": {"cell": {"a": 14.959, "b": 9.612, "c": 10.152, "beta": 118.85}, "sites": [["N", "4c", 0.0271, 0, 0.3574], ["N", "4c", 0.155, 0.8698, 0.763], ["H", "4c", 0.0472, 0.4016, 0.3564], ["H", "4c", 0.0916, 0.5751, 0.0828], ["H", "4c", 0.0947, 0.3122, 0.0907], ["H", "4c", 0.1429, 0.416, 0.7672], ["H", "4c", 0.1834, -0.0059, 0.4609], ["H", "4c", 0.2045, 0.25, 0.4699], ["H", "4c", 0.1911, 0.7968, 0.1355], ["H", "4c", 0.2409, 0.6907, 0.8135], ["Mo", "2a", 0, 0.9505, 0], ["Mo", "4c", 0.0027, 0.7585, 0.3167], ["C", "4c", 0.0423, 0.289, 0.3577], ["C", "4c", 0.0546, 0.2262, 0.7045], ["C", "4c", 0.0582, 0.0795, 0.7022], ["C", "4c", 0.1174, 0.0621, 0.4161], ["C", "4c", 0.1283, 0.2068, 0.4189], ["C", "4c", 0.1475, 0.3036, 0.7658], ["C", "4c", 0.1546, 0.0104, 0.7634], ["C", "4c", 0.1623, 0.5167, 0.1262], ["C", "4c", 0.1634, 0.3737, 0.1298], ["C", "4c", 0.2388, 0.2375, 0.8199], ["C", "4c", 0.2433, 0.8033, 0.8147], ["C", "4c", 0.2451, 0.0897, 0.8201], ["O", "2b", 0, 0.7592, 0.5], ["O", "4c", 0.0303, 0.836, 0.8842], ["O", "4c", 0.0556, 0.6031, 0.7575], ["O", "4c", 0.1032, 0.0541, 0.1076], ["O", "4c", 0.1304, 0.7377, 0.3786]], "relaxed_in": "r²SCAN+rVV10", "starting_structure": "a measured one from the Crystallography Open Database"}, "values": {"mean_charges_e": {"N": -1.35, "H": 0.11, "Mo": 2.74, "C": 0.17, "O": -0.96}, "charges_of_unlike_sites_e": {"H1": 0.11, "H2": 0.09, "H3": 0.1, "H4": 0.12, "H5": 0.1, "H6": 0.13, "H7": 0.07, "H8": 0.13, "Mo1": 2.69, "Mo2": 2.76, "C1": -0.03, "C2": 0.0, "C3": 0.51, "C4": 0.57, "C5": -0.01, "C6": -0.02, "C7": 0.52, "C8": -0.01, "C9": -0.01, "C10": -0.01, "C11": 0.57, "C12": 0.01, "O1": -1.08, "O2": -1.1, "O3": -0.88, "O4": -0.93, "O5": -0.88}, "mean_basin_volumes_Å3": {"N": 12.4, "H": 6.5, "Mo": 10.0, "C": 10.6, "O": 18.3}}, "ground_state": {"method": "r²SCAN+rVV10", "program": "our DFT code", "energy_above_hull_meV_per_atom": 193, "magnetic_order": "none"}, "notes_on_the_results": {"notes": ["The basins leave out 6% of the cell, where the density is under 0.001 electrons per bohr³."]}, "run_times": {"this_property": ["Our DFT code, r²SCAN+rVV10 single point with Bader charges (56 atoms, 60 k-points): 46 s on 16 vCPUs (AMD EPYC)."]}}